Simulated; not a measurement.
{"formula": "LaOF", "space_group": "P4/nmm", "property": "spin–orbit splittings at the band edges", "method": {"name": "r²SCAN with spin–orbit coupling", "program": "dft", "known_error": "In our tests on 11 semiconductors with no atom heavier than tellurium, r²SCAN's split-off energies were typically 5% under the measured ones (in Carrier and Wei, arXiv:cond-mat/0403409), while its gaps are usually too narrow, and its spin splittings have had only one test against measurement (Sakano et al., arXiv:1205.3005)."}, "notes": ["The bands, and so the gap, were made self-consistent with spin–orbit coupling, with no atom moved.", "The crystal has an inversion, which with time reversal keeps every level twofold, so no band's spins are split.", "Coordinates of k are in the reciprocal axes of the conventional cell.", "The remaining notes are on the crystal's structure and ground state.", "The gap in r²SCAN is typically 20 to 30% too narrow, by our tests."], "values": {"r²SCAN_gap_without_the_coupling_eV": 5.05, "r²SCAN_gap_with_the_coupling_eV": 5.05, "valence_top_at": "near k = (0.28, 0.28, 0.5)", "conduction_bottom_at": "near k = (0.42, 0.42, 0.5)", "valence_spin_splitting_meV": 0, "valence_spin_splitting_coefficient_α_eV_Å": 0, "conduction_spin_splitting_meV": 0, "conduction_spin_splitting_coefficient_α_eV_Å": 0}, "structure": {"origin_choice": 2, "cell": {"a": 4.076, "c": 5.825}, "sites": [["La", "2c", 0.25, 0.25, 0.2156], ["O", "2a", 0.75, 0.25, 0], ["F", "2b", 0.75, 0.25, 0.5]], "relaxed_in": "r²SCAN", "starting_structure": "a calculated one from the Materials Project"}, "ground_state": {"method": "r²SCAN", "program": "dft", "energy_above_hull_meV_per_atom": 0, "magnetic_order": "none"}, "notes_on_the_results": {"notes": ["Without the coupling, neither edge is a threefold level that lies clear of the other bands, so no split-off energy is given."]}, "run_times": {"this_property": ["r²SCAN+SOC single point with band energies (6 atoms, 96 k-points, with a search for the band edges): 13 s on 16 vCPUs (AMD EPYC)."]}}